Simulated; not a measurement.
{"formula": "Cs5AgI4", "space_group": "I4/mmm", "property": "refractive index and optical absorption", "method": {"name": "r²SCAN+rVV10 by independent particles, moved to HSE06's gap, without excitons, local fields, phonons or spin–orbit coupling", "program": "dft", "known_error": "In our tests on 54 crystals with direct gaps over 1.2 eV, it missed the refractive index measured below the gap by 3% on average, while Abbe numbers were about a quarter too high, and absorption near the edge was often only half the measured."}, "notes": ["If p, d or f levels of I form a band edge, spin–orbit coupling mixes them, which can shrink the spread between polarisations.", "The onsets share the error of HSE06's gap. In our tests on 80 compounds of Cu or Ag, HSE06 missed the measured gap by 0.35 eV on average, and was usually too narrow.", "Coordinates of k are in the reciprocal axes of the conventional cell.", "The remaining notes are on the crystal's structure and ground state.", "r²SCAN+rVV10 puts Cu's and Ag's filled d levels too high, so such a compound's gap is typically 1 to 2 eV too narrow, and can close."], "structure": {"cell": {"a": 5.408, "c": 38.193}, "sites": [["Cs", "2a", 0, 0, 0], ["Cs", "4e", 0, 0, 0.2001], ["Cs", "4e", 0, 0, 0.4013], ["Ag", "2b", 0, 0, 0.5], ["I", "4e", 0, 0, 0.0999], ["I", "4e", 0, 0, 0.3007]], "relaxed_in": "r²SCAN+rVV10", "starting_structure": "a calculated one from the Alexandria database"}, "values": {"refractive_index_at_long_wavelengths": 1.83, "electronic_permittivity": 3.35, "refractive_index_at_589_nm": 2.26, "refractive_index_at_589_nm_by_polarisation": {"across c": 2.41, "along c": 1.93}, "birefringence_at_long_wavelengths": 0.033, "birefringence_at_589_nm": 0.483, "abbe_number": null, "onset_of_direct_absorption_at_1_per_μm_eV": 2.1, "onset_above_band_gap_eV": 0.0, "onset_of_direct_absorption_at_10_per_μm_eV": 2.97, "direct_absorption_at_589_nm_per_μm": 3.9, "efficiency_of_an_ideal_solar_cell_0.5_μm_thick_by_direct_absorption_percent": 20.7}, "ground_state": {"method": "r²SCAN+rVV10", "program": "dft", "energy_above_hull_meV_per_atom": 83, "magnetic_order": "none"}, "notes_on_the_results": {"notes": ["Every transition is moved up by 0.21 eV, which makes the least direct gap 2.10 eV, as in HSE06. That is also its band gap.", "The transition across r²SCAN+rVV10's least direct gap, at the zone-boundary point k = (0.5, 0, 0.5), is allowed: its Kane energy 2|p|²/m is 2.03 eV, as a mean over polarisations (3.0 across c and 0.00 along c).", "Some polarisation reaches 1 per μm at 2.10 eV, and at 2.93 eV all of them do, a spread of 0.83 eV. By axis, it is first reached at 2.10 eV across c and 2.93 eV along c.", "Up to 9 eV, the mean ε₂, smoothed by 0.1 eV, has peaks of 1.1 at 2.3 eV, 2.2 at 3.4 eV, 3.4 at 6.7 eV and 4.0 at 8.3 eV.", "Light of 589 nm lies above the direct gap, so the index there is the real part of a complex one, which we haven't tested and which can change fast with the wavelength. The mean index doesn't rise from 656 nm to 486, where it is 2.00 and 1.94, so it has no Abbe number.", "Sunlight (AM1.5G) offers 12.5 mA/cm² above the band gap of 2.10 eV, of which a film 500 nm thick on a mirror, with no reflection at its front, absorbs 12.5. With only the radiative loss of a perfect absorber with that gap, a film's efficiency would be 20.7%."]}, "run_times": {"this_property": ["HSE06 single point with band energies (10 atoms, 25 k-points, bands at 4 k-points): 13 s on 16 vCPUs (AMD EPYC).", "r²SCAN+rVV10 single point with independent-particle optics (10 atoms, 25 k-points, 155 bands, k·p interpolation between the k-points): 61 s on 4 vCPUs (Intel Xeon).", "r²SCAN+rVV10 single point with independent-particle optics (10 atoms, 25 k-points, 1 k-point for the optics, 27 empty bands): 38 s on 4 vCPUs (Intel Xeon).", "Together these used 10 vCPU-minutes."]}}